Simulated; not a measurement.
{"formula": "Na2Ni7O14", "space_group": "P-1", "property": "relaxed structure and formation energy", "method": {"name": "r²SCAN+U (U = 2.4 eV on Ni)", "program": "dft", "known_error": "On oxides and halides with a U in our tests, it missed measured formation enthalpies by 0.03 eV per atom and volumes by 1% on average. Its competing phases and elements may have used any of our builds. Put on one zero, their energies agreed within 0.13 meV per atom in nine of ten, but about one magnetic run in fifty ended in another state."}, "notes": ["A learned potential took the relaxation's first steps, and DFT finished it. No distortion of lower symmetry was looked for, except any that an order of spins or orbitals brings, so the crystal may be unstable against one.", "The hull is built from a list of measured and predicted phases of these elements, in the same method. Most of those were relaxed by a learned potential and then loosely by DFT, which in a few left the potential's cell as it was.", "The energies of the metals with a U, and of O₂, F₂ and Cl₂, each have a shift that is fitted to measured formation enthalpies.", "A label such as Ni1 counts that element's sites, in the structure's order.", "The formation energy is relative to bcc Na, Ni's fitted energy and O₂'s fitted energy.", "Our list of phases has no other structure of this formula, so none was compared.", "The relaxed crystal is itself among the listed phases, one from the Materials Project.", "Its gap is called direct or indirect in the zone of the magnetic cell, which is twice as large as the crystal's primitive cell and folds its bands.", "In our tests on oxides, the gap in r²SCAN with a U missed measured ones by 0.5 eV on average, and was about as often too wide as too narrow.", "r²SCAN+U can choose the wrong magnetic order, or give one to a crystal that really has none."], "caution": "Some of these results are doubtful; see the notes after them.", "structure": {"cell": {"a": 4.808, "b": 6.503, "c": 9.019, "alpha": 100.64, "beta": 94.47, "gamma": 103.57}, "sites": [["Na", "2i", 0.13, 0.7735, 0.2852], ["Ni", "1a", 0, 0, 0], ["Ni", "2i", 0.1314, 0.2748, 0.2857], ["Ni", "2i", 0.2913, 0.5765, 0.5717], ["Ni", "2i", 0.4364, 0.8618, 0.8577], ["O", "2i", 0.0032, 0.7096, 0.5273], ["O", "2i", 0.1355, 0.9865, 0.8112], ["O", "2i", 0.1696, 0.6035, 0.7657], ["O", "2i", 0.2643, 0.2587, 0.0945], ["O", "2i", 0.2984, 0.8779, 0.0488], ["O", "2i", 0.395, 0.5356, 0.3728], ["O", "2i", 0.4149, 0.137, 0.3238]], "relaxed_in": "r²SCAN+U (U = 2.4 eV on Ni)", "before_relaxation": {"source": "a calculated one from the Materials Project", "space_group": "P-1", "cell": {"a": 4.844, "b": 6.506, "c": 9.015, "alpha": 99.8, "beta": 94.73, "gamma": 103.71}, "sites": [["Na", "2i", 0.1362, 0.7798, 0.2865], ["Ni", "1a", 0, 0, 0], ["Ni", "2i", 0.1364, 0.2817, 0.2847], ["Ni", "2i", 0.2897, 0.5739, 0.5729], ["Ni", "2i", 0.4326, 0.8565, 0.8586], ["O", "2i", 0.001, 0.7084, 0.5281], ["O", "2i", 0.1314, 0.9808, 0.8087], ["O", "2i", 0.1626, 0.5957, 0.7693], ["O", "2i", 0.2669, 0.2635, 0.0917], ["O", "2i", 0.3001, 0.8799, 0.0521], ["O", "2i", 0.4011, 0.5435, 0.3715], ["O", "2i", 0.4206, 0.1435, 0.3244]]}}, "values": {"formation_energy_eV_per_atom": -0.982, "energy_above_hull_meV_per_atom": 47, "band_gap_eV": 0.74, "gap_is_direct": false, "least_direct_gap_eV": 0.79, "density_g_per_cm3": 4.23, "volume_Å3_per_atom": 11.62, "magnetic_order": "antiferromagnetic", "kind_of_order_is_decided_in_this_method": true, "net_moment_μB_per_formula_unit": 0.0, "dimensions_of_bonding": 3, "is_polar": false, "nearest_neighbours_Å": {"Ni–O": 1.84, "Na–O": 2.39}, "neighbours": {"Na": "6 O at 2.39 to 2.49 Å", "Ni1, Ni2 and Ni4": "6 O at 1.84 to 1.89 Å [NiO₆ octahedron, angles 83 to 98°]", "Ni3": "6 O at 1.85 to 2.06 Å [NiO₆ octahedron, uneven bonds, angles 80 to 102°]", "O1": "3 Ni (2 at 1.85 and 1 at 2.05 Å) and 1 Na at 2.40 Å", "O2, O3, O5 and O6": "3 Ni at 1.86 to 1.89 Å and 1 Na at 2.42 to 2.49 Å", "O4": "3 Ni (1 at 1.85, 1 at 1.86 and 1 at 1.88 Å)", "O7": "3 Ni (2 at 1.84 and 1 at 2.06 Å, the nearest two 97° apart) and 1 Na at 2.39 Å"}, "shortest_distances_of_other_pairs_Å": {"Ni–Ni": 2.75, "Na–Ni": 3.21}, "lowest_mixture_of_other_formulas": [{"formula": "NaNi2O4", "space_group": "P2_1/m", "share_of_atoms": 0.609, "formation_energy_eV_per_atom": -1.155, "structure_is_from": "our own calculations"}, {"formula": "Ni7O8", "space_group": "Fm-3m", "share_of_atoms": 0.28, "formation_energy_eV_per_atom": -1.166, "structure_is_from": "our own calculations"}, {"formula": "O2", "share_of_atoms": 0.112}], "energy_above_that_mixture_meV_per_atom": 47}, "notes_on_the_results": {"notes": ["Through its 6 O, Na shares edges with 6 Ni, and corners with 6 Ni. Through its 6 O, each Ni shares edges with 1 to 2 Na and 6 Ni, and corners with 0 to 3 Na.", "Occupations of the d shells' natural orbitals, out of 1 for each spin, with U = 2.4 eV on Ni: Ni1, majority 0.99 × 3, 0.56, 0.54 and minority 0.99 × 3, 0.53, 0.52; Ni2, majority 1.00, 0.99 × 2, 0.55, 0.54 and minority 0.99 × 3, 0.53, 0.52; Ni3, majority 1.00, 0.99 × 3, 0.58 and minority 0.99 × 3, 0.37, 0.26; Ni4, majority 1.00, 0.99 × 2, 0.55, 0.54 and minority 0.99 × 3, 0.53, 0.52.", "The electrons with a U may settle in several states, and this is the lowest that a search found in this cell."]}, "run_times": {"relaxation_and_ground_state": ["The learned potential PET-OMat, first guess at the structure, which DFT may not use (23 atoms): 8 s on 4 vCPUs (AMD EPYC).", "r²SCAN+U single point, 31 runs: from 21 s (23 atoms, 48 k-points, spin-polarised, light settings) to 5.5 min (46 atoms, 24 k-points, spin-polarised, light settings) on 4 vCPUs, summing to 47 min.", "r²SCAN+U single point, 2 runs (spin-polarised): 4 s (23 atoms, 192 k-points) and 5 s (46 atoms, 80 k-points) on one H100 GPU.", "r²SCAN+U search for the lowest filling of the orbitals, 3 runs (spin-polarised, light settings): from 47 s (46 atoms, 8 k-points) to 7.4 min (23 atoms, 12 k-points) on 4 vCPUs, summing to 9.7 min.", "r²SCAN+U relaxation (23 atoms, 72 k-points, spin-polarised, 8 steps): 34 s on 16 vCPUs (AMD EPYC).", "r²SCAN+U single point with band energies, 3 runs (46 atoms, 80 k-points, spin-polarised): from 1.8 min (bands at 68 k-points) to 3.0 min (bands at 15 k-points) on 16 vCPUs, summing to 6.7 min.", "Together these used 5.7 vCPU-hours and 9 s of an H100."]}}